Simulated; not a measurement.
{"formula": "Ca5AgCl12", "space_group": "C2/m", "property": "electric field gradients and quadrupole couplings", "method": {"name": "r²SCAN+rVV10", "program": "dft", "known_error": "In our tests on 74 crystals, none a known magnet or with a U, 83 quadrupole couplings lay typically 10% from the measured ones, but small ones can be far off, and in four salts with nearly degenerate d orbitals Fe's Mössbauer splittings were mostly 1.6 to 3 times too large."}, "notes": ["The gradients are for atoms at rest. Vzz is the tensor's principal value of largest size. A coupling is the size of eQVzz/h, for the isotope's tabulated quadrupole moment Q (Stone, IAEA, INDC(NDS)-0833, 2021). A site's number counts its element's sites in the structure's order.", "The gradients are those of the magnetic state, whose order, uneven filling of the orbitals or slight distortion can give a site a gradient or an asymmetry that the structure's symmetry forbids. Where it makes a site's atoms differ, the largest is given. An NQR line leaves out the hyperfine field of that order, which would split it.", "The remaining notes are on the crystal's structure and ground state.", "Without a U, the gap in r²SCAN+rVV10 of a compound with moments on an open d shell can be several times too narrow.", "r²SCAN+rVV10 can choose the wrong magnetic order, or give one to a crystal that really has none."], "caution": "The crystal's structure or ground state is in some doubt; see the notes after the results.", "values": {"sites": {"Ag": {"Vzz_1e21_V_per_m2": -12.8, "asymmetry": 0.16}, "Ca1": {"Vzz_1e21_V_per_m2": 1.2, "asymmetry": 0.38, "isotope": "43Ca", "quadrupole_coupling_size_MHz": 1.18, "highest_NQR_line_MHz": 0.249}, "Ca2": {"Vzz_1e21_V_per_m2": 1.73, "asymmetry": 0.8, "isotope": "43Ca", "quadrupole_coupling_size_MHz": 1.7, "highest_NQR_line_MHz": 0.34}, "Ca3": {"Vzz_1e21_V_per_m2": 1.33, "asymmetry": 0.03, "isotope": "43Ca", "quadrupole_coupling_size_MHz": 1.31, "highest_NQR_line_MHz": 0.281}, "Cl1": {"Vzz_1e21_V_per_m2": -1.6, "asymmetry": 0.28, "Vzz_axis": "at 62° to its shortest bond (to Ca)", "isotope": "35Cl", "quadrupole_coupling_size_MHz": 3.16, "highest_NQR_line_MHz": 1.6}, "Cl2": {"Vzz_1e21_V_per_m2": -1.68, "asymmetry": 0.46, "Vzz_axis": "at 58° to its shortest bond (to Ca)", "isotope": "35Cl", "quadrupole_coupling_size_MHz": 3.32, "highest_NQR_line_MHz": 1.72}, "Cl3": {"Vzz_1e21_V_per_m2": 11.4, "asymmetry": 0.15, "Vzz_axis": "towards a neighbouring Ag", "isotope": "35Cl", "quadrupole_coupling_size_MHz": 22.6, "highest_NQR_line_MHz": 11.3}, "Cl4": {"Vzz_1e21_V_per_m2": -1.31, "asymmetry": 0.45, "Vzz_axis": "at 50° to its shortest bond (to Ca)", "isotope": "35Cl", "quadrupole_coupling_size_MHz": 2.59, "highest_NQR_line_MHz": 1.34}}}, "structure": {"cell": {"a": 7.076, "b": 11.958, "c": 11.75, "beta": 103.52}, "sites": [["Ag", "2a", 0, 0, 0], ["Ca", "2d", 0, 0.5, 0.5], ["Ca", "4g", 0, 0.3376, 0], ["Ca", "4h", 0, 0.166, 0.5], ["Cl", "4i", 0.1227, 0, 0.3767], ["Cl", "4i", 0.2992, 0, 0.8683], ["Cl", "8j", 0.1985, 0.1541, 0.1165], ["Cl", "8j", 0.1195, 0.3321, 0.3751]], "relaxed_in": "r²SCAN+rVV10", "starting_structure": "a calculated one from the Alexandria database"}, "ground_state": {"method": "r²SCAN+rVV10", "program": "dft", "energy_above_hull_meV_per_atom": 47, "magnetic_order": "ferromagnetic", "kind_of_order_is_decided_in_this_method": false}, "notes_on_the_results": {"notes": ["By Löwdin's projections, Cl1's p orbital along the axis of Vzz holds 1.86 electrons, and the two across it 1.83 each on average; Cl2's p orbital along the axis of Vzz holds 1.87 electrons, and the two across it 1.85 each on average; Cl3's p orbital along the axis of Vzz holds 1.72 electrons, and the two across it 1.88 each on average. These counts move charge from anions to cations, so they compare only between sites with like neighbours, and to about 0.03 electron. In our tests an imbalance of under 0.2 electron followed the gradient poorly.", "The remaining notes are on the crystal's structure and ground state.", "The magnetic order is undecided, since the lowest states are too close to rank with confidence."]}, "run_times": {"this_property": ["r²SCAN+rVV10 single point with electric field gradients (18 atoms, 96 k-points, spin-polarised): 55 s on 16 vCPUs (Intel Xeon).", "r²SCAN+rVV10 single point (18 atoms, 96 k-points, spin-polarised): 38 s on 16 vCPUs (AMD EPYC).", "Together these used 25 vCPU-minutes."]}}